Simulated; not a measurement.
{"formula": "K4MnRu4(CO3)8·8H2O", "space_group": "P-1", "property": "a calculation that gave no result", "of": {"calculation": "a fit to the energies of spin orders", "settings": {"transition": "Curie"}}, "method": {"name": "a fit to the energies of spin orders, for the crystal as relaxed in r²SCAN+U+rVV10 (U = 1.7 eV on Mn)", "program": "The DFT code for the ground state"}, "notes": ["The remaining notes are on the crystal's structure and ground state.", "r²SCAN+U+rVV10 can choose the wrong magnetic order, or give one to a crystal that really has none."], "caution": "The crystal's structure or ground state is in some doubt; see the notes after the results.", "structure": {"cell": {"a": 8.611, "b": 8.868, "c": 9.786, "alpha": 91.09, "beta": 109.57, "gamma": 91.75}, "sites": [["K", "2i", 0.1495, 0.8532, 0.6716], ["K", "2i", 0.1963, 0.6043, 0.2697], ["Mn", "1a", 0, 0, 0], ["Ru", "2i", 0.4571, 0.0523, 0.586], ["Ru", "2i", 0.462, 0.4507, 0.0892], ["H", "2i", 0.0214, 0.3047, 0.0709], ["H", "2i", 0.107, 0.2039, 0.6584], ["H", "2i", 0.0882, 0.3499, 0.5738], ["H", "2i", 0.1402, 0.2815, 0.9809], ["H", "2i", 0.2709, 0.5234, 0.6267], ["H", "2i", 0.3154, 0.0523, 0.9925], ["H", "2i", 0.3048, 0.9373, 0.1079], ["H", "2i", 0.3176, 0.4052, 0.5303], ["C", "2i", 0.1891, 0.973, 0.3243], ["C", "2i", 0.1889, 0.5818, 0.8711], ["C", "2i", 0.4094, 0.2412, 0.8441], ["C", "2i", 0.4567, 0.261, 0.3634], ["O", "2i", 0.0252, 0.2747, 0.6088], ["O", "2i", 0.0394, 0.2421, 0.9922], ["O", "2i", 0.0445, 0.6211, 0.8078], ["O", "2i", 0.051, 0.992, 0.2306], ["O", "2i", 0.2187, 0.0156, 0.4583], ["O", "2i", 0.2289, 0.5163, 0.9954], ["O", "2i", 0.2316, 0.4747, 0.5308], ["O", "2i", 0.2561, 0.9609, 0.0055], ["O", "2i", 0.3049, 0.908, 0.2879], ["O", "2i", 0.3026, 0.6085, 0.8125], ["O", "2i", 0.355, 0.1231, 0.7656], ["O", "2i", 0.3909, 0.2525, 0.9708], ["O", "2i", 0.4071, 0.3747, 0.2882], ["O", "2i", 0.4418, 0.2546, 0.4916], ["O", "2i", 0.4769, 0.8496, 0.6831], ["O", "2i", 0.4821, 0.3496, 0.7995]], "relaxed_in": "r²SCAN+U+rVV10 (U = 1.7 eV on Mn)", "starting_structure": "a measured one from the Crystallography Open Database"}, "ground_state": {"method": "r²SCAN+U+rVV10", "program": "dft", "energy_above_hull_meV_per_atom": 3, "magnetic_order": "ferromagnetic", "kind_of_order_is_decided_in_this_method": false}, "notes_on_the_results": {"notes": ["The calculation in r²SCAN+U+rVV10 (U = 1.7 eV on Mn) gave no ordering temperature. The couplings were to be fitted to the energies of collinear orders. 14 runs were made, in cells of up to 130 atoms, of which 7 are left out, for moments that changed their sizes or directions. The k-meshes have 18 to 36 points. That leaves too few to fix the couplings, so there are no values. Spins that turn over or change size with their order don't follow a Heisenberg model.", "The remaining notes are on the crystal's structure and ground state.", "The magnetic order is undecided, since the lowest states are too close to rank with confidence.", "The crystal has moments on Ru, which has no U, and in our tests on such compounds the gap in r²SCAN+U+rVV10 was typically a third of HSE06's.", "The ground state leaves out spin–orbit coupling, which is strong on Ru, and can change or remove the moments, and with them the order and any gap."]}, "run_times": {"this_calculation": ["r²SCAN+U+rVV10 single point, 14 runs (spin-polarised): from 32 s (65 atoms, 36 k-points) to 2.3 min (130 atoms, 18 k-points) on 16 vCPUs (AMD EPYC), summing to 19 min."]}}